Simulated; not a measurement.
{"formula": "Li3Ni3MnO8", "space_group": "P-1", "property": "refractive index and optical absorption", "method": {"name": "r²SCAN+U by independent particles, moved to HSE06's gap, without excitons, local fields, phonons or spin–orbit coupling", "program": "dft", "known_error": "We have no test on magnets, and in our tests on 54 other crystals with direct gaps over 1.2 eV, it missed the refractive index measured below the gap by 3% on average."}, "notes": ["The onsets share the error of HSE06's gap. In our tests on 44 magnetic insulators of 3d metals, HSE06 missed the measured gap, mostly an edge of absorption, by 0.7 eV on average, and was usually too wide.", "The remaining notes are on the crystal's structure and ground state.", "In our tests on oxides, the gap in r²SCAN with a U missed measured ones by 0.5 eV on average, and was about as often too wide as too narrow.", "r²SCAN+U can choose the wrong magnetic order, or give one to a crystal that really has none.", "With a U, an order of the d orbitals can distort a crystal far more than it really does."], "caution": "Some of these results are doubtful; see the notes after them.", "values": {"refractive_index_at_long_wavelengths": 2.38, "electronic_permittivity": 5.67, "refractive_index_at_589_nm": 2.62, "refractive_index_at_589_nm_by_polarisation": {"at 50° from b": 2.37, "at 34° from c": 2.7, "along a": 2.77}, "birefringence_at_long_wavelengths": 0.32, "birefringence_at_589_nm": 0.407, "abbe_number": null, "onset_of_direct_absorption_at_1_per_μm_eV": 2.19, "onset_above_band_gap_eV": 0.22, "onset_of_direct_absorption_at_10_per_μm_eV": 3.13, "direct_absorption_at_589_nm_per_μm": 0, "efficiency_of_an_ideal_solar_cell_0.5_μm_thick_by_direct_absorption_percent": 15.5}, "structure": {"cell": {"a": 5.647, "b": 5.733, "c": 5.772, "alpha": 60.56, "beta": 60.8, "gamma": 89.98}, "sites": [["Li", "1a", 0, 0, 0], ["Li", "1b", 0, 0, 0.5], ["Li", "1d", 0.5, 0, 0], ["Ni", "1c", 0, 0.5, 0], ["Ni", "1e", 0.5, 0.5, 0], ["Ni", "1g", 0, 0.5, 0.5], ["Mn", "1h", 0.5, 0.5, 0.5], ["O", "2i", 0.2081, 0.7048, 0.0534], ["O", "2i", 0.2472, 0.2821, 0.4951], ["O", "2i", 0.2512, 0.7271, 0.4867], ["O", "2i", 0.2555, 0.2835, 0.9598]], "relaxed_in": "r²SCAN+U (U = 2.4 eV on Ni and 1.7 eV on Mn)", "starting_structure": "a calculated one from the Materials Project"}, "ground_state": {"method": "r²SCAN+U", "program": "dft", "energy_above_hull_meV_per_atom": 28, "magnetic_order": "antiferromagnetic"}, "notes_on_the_results": {"notes": ["Every transition is moved up by 1.37 eV, which makes the least direct gap 2.15 eV, as in HSE06. The band gap in HSE06 is 1.98 eV, and without phonons nothing is absorbed between the two.", "The transition across r²SCAN+U's least direct gap is forbidden or nearly so: its Kane energy 2|p|²/m is under 0.01 eV. The first transition at that point whose mean Kane energy is 1 eV or more lies 2.43 eV higher.", "Some polarisation reaches 1 per μm at 2.16 eV, and at 2.70 eV all of them do, a spread of 0.55 eV. The first polarisation lies at 26° from a and the last at 50° from c, 38° apart.", "Up to 9 eV, the mean ε₂, smoothed by 0.1 eV, has peaks of 0.74 at 2.4 eV and 7.4 at 4.7 eV.", "The mean index rises by 0.1204 from 656 to 486 nm, for an Abbe number of 13.5, which doesn't count, since the crystal absorbs at or near those wavelengths.", "Sunlight (AM1.5G) offers 15.1 mA/cm² above the band gap of 1.98 eV, of which a film 500 nm thick on a mirror, with no reflection at its front, absorbs 10.1 by direct transitions. With only the radiative loss of a perfect absorber with that gap, a film's efficiency would be 15.5%. That is as uncertain as the absorption near the edge.", "The shift exceeds the gap that it corrects, so the strength of the absorption near the edge is uncertain. Where that absorption is strong, the index is uncertain too, even at long wavelengths. In a magnet one shift for all transitions is crude, and those within an ion's own shell, which colour many such crystals, are missing.", "The remaining notes are on the crystal's structure and ground state.", "The crystal's relaxation began in space group C2/m with 15 atoms in the primitive cell, and didn't keep that symmetry.", "Against the structure on which the magnetic orders were first compared, the lowest one's relaxation shifts atoms by up to 0.09 Å."]}, "run_times": {"this_property": ["HSE06 single point with band energies (30 atoms, 32 k-points, bands at 4 k-points, spin-polarised): 2.5 min on 16 vCPUs (Intel Xeon).", "r²SCAN+U single point with independent-particle optics (30 atoms, 432 k-points, 216-point k-mesh for the optics, 235 bands, k·p interpolation between the k-points, spin-polarised): 11 min on 16 vCPUs (Intel Xeon).", "r²SCAN+U single point with independent-particle optics (30 atoms, 432 k-points, 1 k-point for the optics, 76 empty bands, spin-polarised): 14 min on 16 vCPUs (AMD EPYC).", "Together these used 7.4 vCPU-hours."]}}